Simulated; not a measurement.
{"formula": "BaMg8Ag4", "space_group": "I4/mmm", "property": "relaxed structure and formation energy", "method": {"name": "r²SCAN", "program": "dft", "known_error": "On alloys and other crystals with few anions or none in our tests, it missed measured formation enthalpies by 0.05 eV per atom and volumes by 1.5% on average. Its competing phases and elements may have used any of our builds. Put on one zero, their energies agreed within 0.13 meV per atom in nine of ten, but about one magnetic run in fifty ended in another state."}, "notes": ["A learned potential took the relaxation's first steps, and DFT finished it. No distortion of lower symmetry was looked for, except any that an order of spins or orbitals brings, so the crystal may be unstable against one.", "The hull is built from a list of measured and predicted phases of these elements, in the same method. Most of those were relaxed by a learned potential and then loosely by DFT, which in a few left the potential's cell as it was.", "In our tests the cohesive energies of 22 transition metals missed by 0.4 eV per atom on average, and a compound carries its elements' errors in proportion.", "The states at the Fermi level are averaged over about 0.1 eV.", "A label such as Mg1 counts that element's sites, in the structure's order.", "The formation energy is relative to bcc Ba, hcp Mg and fcc Ag.", "Our list of phases has no other structure of this formula, so none was compared."], "structure": {"cell": {"a": 10.062, "c": 5.678}, "sites": [["Ba", "2a", 0, 0, 0], ["Mg", "8i", 0.3497, 0, 0], ["Mg", "8j", 0.2768, 0.5, 0], ["Ag", "8f", 0.25, 0.25, 0.25]], "relaxed_in": "r²SCAN", "before_relaxation": {"source": "a calculated one from the Alexandria database", "space_group": "I4/mmm", "cell": {"a": 10.112, "c": 5.733}, "sites": [["Ba", "2a", 0, 0, 0], ["Mg", "8i", 0.3491, 0, 0], ["Mg", "8j", 0.2773, 0.5, 0], ["Ag", "8f", 0.25, 0.25, 0.25]]}}, "values": {"formation_energy_eV_per_atom": -0.141, "energy_above_hull_meV_per_atom": 37, "cohesive_energy_eV_per_atom": 2.23, "band_gap_eV": 0.0, "states_at_fermi_level_per_eV_per_atom": 0.54, "unenhanced_sommerfeld_coefficient_mJ_per_K2_per_mol_of_atoms": 1.27, "density_g_per_cm3": 4.41, "volume_Å3_per_atom": 22.11, "magnetic_order": "none", "dimensions_of_bonding": 3, "is_polar": false, "nearest_neighbours_Å": {"Ag–Ag": 2.84, "Mg–Ag": 2.9, "Mg–Mg": 3.02, "Ba–Mg": 3.52}, "neighbours": {"Ba": "12 Mg (4 at 3.52 and 8 at 3.62 Å) and 8 Ag at 3.83 Å", "Mg1": "9 Mg (5 at 3.02 to 3.17 and 4 at 3.55 Å), 4 Ag at 3.06 Å and 1 Ba at 3.52 Å", "Mg2": "4 Ag at 2.90 Å, 6 Mg (2 at 3.11, 2 at 3.17 and 2 at 3.18 Å) and 2 Ba at 3.62 Å [distorted icosahedron]", "Ag": "2 Ag at 2.84 Å, 8 Mg (4 at 2.90 and 4 at 3.06 Å) and 2 Ba at 3.83 Å [icosahedron]"}, "lowest_mixture_of_other_formulas": [{"formula": "BaMg9Ag2", "space_group": "I4_1/amd", "share_of_atoms": 0.369, "formation_energy_eV_per_atom": -0.14, "structure_is_from": "Alexandria"}, {"formula": "BaMg4Ag2", "space_group": "P4_2/mnm", "share_of_atoms": 0.323, "formation_energy_eV_per_atom": -0.191, "structure_is_from": "Alexandria"}, {"formula": "MgAg", "space_group": "Pm-3m", "share_of_atoms": 0.308, "formation_energy_eV_per_atom": -0.211, "structure_is_from": "the Materials Project"}], "energy_above_that_mixture_meV_per_atom": 37}, "notes_on_the_results": {"notes": ["The relaxed crystal is itself among the listed phases, one from Alexandria.", "No lower state came from starting with parallel spins."]}, "run_times": {"relaxation_and_ground_state": ["The learned potential PET-MAD, first guess at the structure, which DFT may not use (13 atoms): 9 s on 4 vCPUs (Intel Xeon).", "r²SCAN single point, 5 runs (13 atoms): from 8 s (108 k-points, light settings) to 39 s (320 k-points) on 4 vCPUs, summing to 2.2 min.", "r²SCAN relaxation (13 atoms, 160 k-points, 4 steps): 10 s on 16 vCPUs (AMD EPYC).", "r²SCAN single point with band energies (13 atoms, 160 k-points, bands at 84 k-points): 15 s on 16 vCPUs (AMD EPYC).", "Together these used 16 vCPU-minutes."]}}